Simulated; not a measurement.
{"formula": "Zr6AuSb2", "space_group": "P-62m", "property": "optical response and colour of a metal", "method": {"name": "r²SCAN", "program": "dft", "known_error": "In our tests on 21 metals, its reflectance near 633 nm missed the measured one by 4 percentage points in the median, but by 19 to 28 in copper, TiN and AuAl₂, and in an earlier test by 38 in VN."}, "notes": ["The spectrum is that of independent particles, without local fields or spin–orbit coupling. The free electrons' damping isn't calculated, but taken as 0.1 eV. The transitions between bands are smeared by 0.1 eV, and their lifetimes, which would smooth peaks and dips, are left out.", "A reflectance is a flat surface's at normal incidence, and the colour is that of its mirror reflection in daylight. They and ε are means over polarisations. The film is free-standing and has that mean ε, and the sunlight is AM1.5G. The sphere is far smaller than the wavelength, and a value for a range is a mean over photon energy.", "The lowest plasmon is taken as the first energy at which ε₁ rises through zero with an ε₂ under 2, or under 5 if that zero is sharp. The strongest peak of energy loss can lie far higher. Over 8 eV ε₁ often grazes zero, so the plasmon can be many eV wide, and another zero could have counted. Its energy hasn't been tested against measurement."], "structure": {"cell": {"a": 7.812, "c": 3.8}, "sites": [["Zr", "3f", 0.407, 0, 0], ["Zr", "3g", 0.7464, 0, 0.5], ["Au", "1a", 0, 0, 0], ["Sb", "2d", "1/3", "2/3", 0.5]], "relaxed_in": "r²SCAN", "starting_structure": "a calculated one from the Alexandria database"}, "values": {"unscreened_plasma_energy_of_free_electrons_eV": 2.9, "least_unscreened_plasma_energy_over_polarisations_eV": 1.57, "polarisation_of_plasmon_and_onset": "along c", "lowest_plasmon_eV": 16.26, "interband_onset_eV": null, "reflectance_percent": {"450 nm": 49, "550 nm": 52, "633 nm": 53, "650 nm": 53}, "permittivity_at_633_nm": {"ε1": 2.5, "ε2": 21}, "interband_ε2": {"0.5 eV": 44, "0.75 eV": 34, "1 eV": 32, "1.25 eV": 32, "1.5 eV": 31, "2 eV": 21, "3 eV": 12, "5 eV": 8.3}, "colour_CIELAB": {"L*": 78, "a*": 0, "b*": 4, "C*": 4}, "sunlight_absorbed_by_an_opaque_piece_percent": 45, "daylight_through_a_10_nm_film_percent": 23, "width_of_hyperbolic_range_eV": 0.0, "absorption_of_a_small_sphere_in_water_um2_per_um3": {"400 to 700 nm": 16, "700 to 1350 nm": 4.5}, "mean_interband_ε2_from_800_to_2500_nm": 33}, "ground_state": {"method": "r²SCAN", "program": "dft", "energy_above_hull_meV_per_atom": 0, "magnetic_order": "none"}, "notes_on_the_results": {"notes": ["The free electrons' plasma energy is 2.90 eV (1.6 across c and 4.5 along c). The plasmon is given for light polarised along c, where the crystal conducts best. That polarisation's ε₁ first rises through zero at 1.03 eV, but with an ε₂ of 25 that is too damped to count as a plasmon. The lowest zero that is sharp, or has little loss, is the plasmon at 16.26 eV.", "Up to 8 eV, the mean ε₂ of the transitions between bands has a local peak of 8.9 at 6.9 eV. For light polarised along c, the ε₂ of the transitions between bands is already over 1 at 0.3 eV, the lowest energy that is looked at, so no onset is given. A clear window, in which it stays under 1 just above the plasmon, is looked for only where the plasmon lies under 5 eV.", "At 633 nm, by axis, ε is 5.9 + 22i across c and −4.3 + 19i along c. Depending on the polarisation, it reflects 51% across c and 58% along c, a contrast of 6 points by the unrounded values.", "The absorption of a small sphere of it in water has no strong, clear peak between 0.5 and 5 eV, but rises to 60 μm² per μm³ by 5 eV. The sphere's plasmon needs ε₁ near −3.5 and a small ε₂.", "From 1.48 eV to 2.39 eV, ε₁ is negative for one polarisation and positive for another, and that is the widest of several such stretches. But to count as hyperbolic it has to be larger in size than ε₂ in both, and no such range is 0.05 eV wide. Within that stretch it comes nearest at 1.92 eV, where ε is 5.7 + 21i across c and −4.6 + 19i along c."]}, "run_times": {"this_property": ["r²SCAN single point with independent-particle optics (9 atoms, 432 k-points, 87 empty bands): 13 min on 4 vCPUs (AMD EPYC)."]}}